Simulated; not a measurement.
{"formula": "CuPO4", "space_group": "Pnma", "property": "orbital make-up of the electronic states", "method": {"name": "r²SCAN, with Löwdin's projections of the states", "program": "our DFT code", "known_error": "In our tests on 61 crystals, our DFT code and VASP agreed within 0.05 eV on a centre and 1 point on a share nine times in ten, but another choice of orbitals often changes a share by 10 to 60% of itself, and typically moves a centre by 0.1 eV, or by 0.3 for an early metal's d and 0.7 for a metal's p."}, "notes": ["Our DFT code projects the states on free atoms' orbitals, made orthogonal by Löwdin's method, and our own script averages over energy, so counts and shares are approximate.", "A shell's centre is the mean energy of the middle 80% of its filled states, over all its element's atoms, and its marks are the means around their 10% and 90% points. Its count includes its share of the bonds, so a formally empty shell has one too.", "What a shell has below the lowest energy that is counted, as in the 2s bands of N, O and F, is left out, so its count can be short.", "Energies are from the valence-band top, and states are counted down to −12 eV. A shell may have gaps between its marks, so its centre is a mean and needn't be a level. Weight in a distant band can pull a mark far out, and the centre too.", "The shares of the highest filled and the lowest empty state are means over any states that are degenerate with them. Those within 0.3 eV can differ, since a flatter band nearby can outweigh that state.", "The rest of the states lies in shells that aren't named, such as most elements' outer s, or in no orbital, as between the atoms. Most metals' empty p shells aren't projected on, so their neighbours' counts and shares take in part of that weight."], "caution": "The crystal's structure or ground state is in some doubt; see the notes after the results.", "structure": {"cell": {"a": 9.815, "b": 5.933, "c": 5.326}, "sites": [["Cu", "4c", 0.1864, 0.25, 0.1256], ["P", "4c", 0.3853, 0.25, 0.5416], ["O", "4c", 0.0406, 0.25, 0.9194], ["O", "4c", 0.3591, 0.25, 0.258], ["O", "8d", 0.1811, 0.5527, 0.1849]], "relaxed_in": "r²SCAN", "starting_structure": "a calculated one from the Materials Project"}, "values": {"filled_shells": {"Cu 3d": {"electrons_per_atom": 9.0, "centre_eV": -2.78, "lower_mark_eV": -5.7, "upper_mark_eV": -1.1}, "P 3p": {"electrons_per_atom": 1.0, "centre_eV": -5.34, "lower_mark_eV": -6.9, "upper_mark_eV": -2.3}, "O 2p": {"electrons_per_atom": 5.0, "centre_eV": -3.22, "lower_mark_eV": -7.0, "upper_mark_eV": -0.7}}, "shares_within_0.3_eV_of_the_valence_band_top_percent": {"O 2p": 87, "Cu 3d": 12, "the rest": 1}, "shares_within_0.3_eV_of_the_conduction_band_bottom_percent": {"Cu 3d": 47, "O 2p": 41, "P 3p": 3, "the rest": 9}, "shares_of_the_highest_filled_state_percent": {"O 2p": 88, "Cu 3d": 12, "the rest": 1}, "shares_of_the_lowest_empty_state_percent": {"Cu 3d": 51, "O 2p": 34, "P 3p": 4, "the rest": 10}}, "ground_state": {"method": "r²SCAN", "program": "our DFT code", "energy_above_hull_meV_per_atom": 96, "magnetic_order": "none"}, "notes_on_the_results": {"notes": ["The remaining notes are on the crystal's structure and ground state.", "Another structure of this formula, one built by analogy with a form of AuPO₄, in space group C2/c, lies 22 meV per atom below the crystal.", "In r²SCAN, a gap as narrow as this crystal's is often half the real one, or less."]}, "run_times": {"this_property": ["Our DFT code, r²SCAN single point with density of states (24 atoms, 90 k-points, 660-point k-mesh for the density of states): 46 s on 16 vCPUs (AMD EPYC)."]}}